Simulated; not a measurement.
{"material": "amorphous Sc₀.₉Al₀.₁O₁.₅ on 4H-SiC", "family": "amorphous insulators on GaN and silicon carbide", "design": {"channel": "4H-SiC", "host": "Sc", "guest": "Al", "share": 0.1, "nitrogen": 0}, "what": "one periodic stack of amorphous Sc₀.₉Al₀.₁O₁.₅ and 4H-SiC(0001), with two interfaces", "formula": "Al4Sc36C120H24O72Si120", "method": "Quenched from the melt with the learned potential PET-MAD, and partly relaxed in r²SCAN with the channel's inner planes held. The barriers use this stack's line-up, HSE06 edges for the channel, and dielectric-dependent PBE0 edges for the vibrating glass. The channel is two mirrored halves, whose backs are capped with hydrogen and face each other across a gap.", "check_against_measurements": {"summary": "Barriers for holes were compared with 18 photoemission values from three groups, mostly of simple oxides on GaN. A change of insulator within one group's values was 0.63 eV off, against 1.03 eV for predicting no change, but among the metal oxides alone it was hardly better than predicting no change. Barriers for electrons failed the same check (1.6 eV off, no better than no change), and oxynitrides, the interface's own dipole and the other properties are unchecked.", "properties": {"barrier for holes": {"bar": "missed, with an error in a change of 0.63 eV, where 0.5 was allowed and predicting no change gives 1.03", "least_change_taken_as_resolved": "0.65 eV"}}, "failed": {"barrier for electrons": "an error in a change of 1.63 eV, against a bar of 0.50 and 1.60 for predicting no change"}}, "known_limit": "Against 12 measured cases on GaN and SiC, ten of this method's conduction edges were within about 0.8 eV, as often high as low. MgO's was about 3 eV too low, and that of an oxide of Al and Ti 1.5 eV too high. So a change in the barrier for electrons between insulators was no better than predicting none.", "caveats": ["By our own rule, a cell is partly crystallised if its cations' strongest Bragg peak is over half a perfect crystal's. Glassy ones have 0.15 to 0.4 of it, and some lie between.", "The hybrid's gaps of these glasses can miss those of real films by about 2 eV either way. Silica's is 9.9 eV against a measured 8.9 (Afanas'ev and Stesmans, 2000), and MgO's barriers on GaN are 2.3 eV for holes and 0.1 for electrons, against a measured 1.2 and 2.8 (Supardan and colleagues, 2019)."], "quench_ps": 13.8, "partly_crystallised": false, "strongest_bragg_peak_of_the_cations": 0.29, "barriers_ev": {"electrons": 0.158, "holes": 2.664}, "r2scan_gap_at_one_k_point_ev": 2.169, "largest_force_left_ev_angstrom": 0.077, "structure_from_learned_potential": {"lattice_angstrom": [[9.228, 5.328, 0.0], [-9.228, 5.328, 0.0], [0.0, 0.0, 45.63]], "sites_fractional": [["Si", 0.9999, 0.5028, 0.6015], ["Si", 0.1686, 0.8359, 0.6012], ["Si", 0.9966, 0.9995, 0.6004], ["Si", 0.1676, 0.3349, 0.6015], ["Si", 0.3317, 0.6658, 0.601], ["Si", 0.3305, 0.1642, 0.5998], ["Si", 0.4986, 0.5007, 0.5997], ["Si", 0.6636, 0.8308, 0.6004], ["Si", 0.4972, 0.0014, 0.601], ["Si", 0.6694, 0.3336, 0.5998], ["Si", 0.8321, 0.6661, 0.6013], ["Si", 0.8301, 0.1614, 0.6018], ["C", 0.1663, 0.668, 0.5871], ["C", 0.3322, 0.0003, 0.5862], ["C", 0.1651, 0.167, 0.587], ["C", 0.332, 0.5003, 0.5865], ["C", 0.4974, 0.8338, 0.5874], ["C", 0.4998, 0.3323, 0.5872], ["C", 0.6657, 0.6657, 0.5865], ["C", 0.8312, 0.9983, 0.5864], ["C", 0.6663, 0.1657, 0.587], ["C", 0.8335, 0.5002, 0.5866], ["C", 0.0002, 0.8339, 0.5876], ["C", 0.9985, 0.3327, 0.5886], ["Si", 0.1665, 0.6669, 0.5457], ["Si", 0.333, 0.9998, 0.5452], ["Si", 0.1662, 0.1668, 0.5455], ["Si", 0.3329, 0.5002, 0.5454], ["Si", 0.4994, 0.8335, 0.5458], ["Si", 0.5001, 0.3331, 0.5455], ["Si", 0.6667, 0.6665, 0.5454], ["Si", 0.833, 0.9998, 0.5454], ["Si", 0.6668, 0.1663, 0.5456], ["Si", 0.8335, 0.5, 0.5455], ["Si", 0.0, 0.8333, 0.5459], ["Si", 0.9996, 0.3331, 0.5463], ["C", 0.1667, 0.5, 0.5317], ["C", 0.3333, 0.8333, 0.5317], ["C", 0.1667, 1.0, 0.5317], ["C", 0.3333, 0.3333, 0.5317], ["C", 0.5, 0.6667, 0.5317], ["C", 0.5, 0.1667, 0.5317], ["C", 0.6667, 0.5, 0.5317], ["C", 0.8333, 0.8333, 0.5317], ["C", 0.6667, 1.0, 0.5317], ["C", 0.8333, 0.3333, 0.5317], ["C", 0.0, 0.6667, 0.5317], ["C", 0.0, 0.1667, 0.5317], ["Si", 0.1667, 0.5, 0.4902], ["Si", 0.3333, 0.8333, 0.4902], ["Si", 0.1667, 1.0, 0.4902], ["Si", 0.3333, 0.3333, 0.4902], ["Si", 0.5, 0.6667, 0.4902], ["Si", 0.5, 0.1667, 0.4902], ["Si", 0.6667, 0.5, 0.4902], ["Si", 0.8333, 0.8333, 0.4902], ["Si", 0.6667, 1.0, 0.4902], ["Si", 0.8333, 0.3333, 0.4902], ["Si", 0.0, 0.6667, 0.4902], ["Si", 0.0, 0.1667, 0.4902], ["C", 0.1667, 0.6667, 0.4764], ["C", 0.3333, 0.0, 0.4764], ["C", 0.1667, 0.1667, 0.4764], ["C", 0.3333, 0.5, 0.4764], ["C", 0.5, 0.8333, 0.4764], ["C", 0.5, 0.3333, 0.4764], ["C", 0.6667, 0.6667, 0.4764], ["C", 0.8333, 0.0, 0.4764], ["C", 0.6667, 0.1667, 0.4764], ["C", 0.8333, 0.5, 0.4764], ["C", 0.0, 0.8333, 0.4764], ["C", 0.0, 0.3333, 0.4764], ["Si", 0.1667, 0.6667, 0.435], ["Si", 0.3333, 0.0, 0.435], ["Si", 0.1667, 0.1667, 0.435], ["Si", 0.3333, 0.5, 0.435], ["Si", 0.5, 0.8333, 0.435], ["Si", 0.5, 0.3333, 0.435], ["Si", 0.6667, 0.6667, 0.435], ["Si", 0.8333, 0.0, 0.435], ["Si", 0.6667, 0.1667, 0.435], ["Si", 0.8333, 0.5, 0.435], ["Si", 0.0, 0.8333, 0.435], ["Si", 0.0, 0.3333, 0.435], ["C", 1.0, 0.5, 0.4214], ["C", 0.1667, 0.8333, 0.4214], ["C", 0.0, 0.0, 0.4214], ["C", 0.1667, 0.3333, 0.4214], ["C", 0.3333, 0.6667, 0.4214], ["C", 0.3333, 0.1667, 0.4214], ["C", 0.5, 0.5, 0.4214], ["C", 0.6667, 0.8333, 0.4214], ["C", 0.5, 1.0, 0.4214], ["C", 0.6667, 0.3333, 0.4214], ["C", 0.8333, 0.6667, 0.4214], ["C", 0.8333, 0.1667, 0.4214], ["Si", 1.0, 0.5, 0.3799], ["Si", 0.1667, 0.8333, 0.3799], ["Si", 0.0, 0.0, 0.3799], ["Si", 0.1667, 0.3333, 0.3799], ["Si", 0.3333, 0.6667, 0.3799], ["Si", 0.3333, 0.1667, 0.3799], ["Si", 0.5, 0.5, 0.3799], ["Si", 0.6667, 0.8333, 0.3799], ["Si", 0.5, 1.0, 0.3799], ["Si", 0.6667, 0.3333, 0.3799], ["Si", 0.8333, 0.6667, 0.3799], ["Si", 0.8333, 0.1667, 0.3799], ["C", 0.1667, 0.6667, 0.366], ["C", 0.3333, 0.0, 0.366], ["C", 0.1667, 0.1667, 0.366], ["C", 0.3333, 0.5, 0.366], ["C", 0.5, 0.8333, 0.366], ["C", 0.5, 0.3333, 0.366], ["C", 0.6667, 0.6667, 0.366], ["C", 0.8333, 0.0, 0.366], ["C", 0.6667, 0.1667, 0.366], ["C", 0.8333, 0.5, 0.366], ["C", 0.0, 0.8333, 0.366], ["C", 0.0, 0.3333, 0.366], ["H", 0.1667, 0.6667, 0.3426], ["H", 0.3333, 0.0, 0.3426], ["H", 0.1667, 0.1667, 0.3426], ["H", 0.3333, 0.5, 0.3426], ["H", 0.5, 0.8333, 0.3426], ["H", 0.5, 0.3333, 0.3426], ["H", 0.6667, 0.6667, 0.3426], ["H", 0.8333, 0.0, 0.3426], ["H", 0.6667, 0.1667, 0.3426], ["H", 0.8333, 0.5, 0.3426], ["H", 0.0, 0.8333, 0.3426], ["H", 0.0, 0.3333, 0.3426], ["Si", 0.0041, 0.5069, 0.9989], ["Si", 0.1677, 0.8385, 0.0], ["Si", 0.9982, 0.0059, 0.0003], ["Si", 0.1689, 0.3383, 0.9999], ["Si", 0.3352, 0.6711, 0.001], ["Si", 0.3324, 0.1693, 0.9994], ["Si", 0.5034, 0.504, 0.9992], ["Si", 0.6664, 0.8367, 0.9993], ["Si", 0.4988, 0.0032, 0.9993], ["Si", 0.6671, 0.3367, 0.0005], ["Si", 0.8337, 0.6698, 1.0], ["Si", 0.8293, 0.1692, 0.999], ["C", 0.1681, 0.6714, 0.0138], ["C", 0.3328, 0.0032, 0.0136], ["C", 0.1659, 0.1702, 0.0137], ["C", 0.3353, 0.5034, 0.0137], ["C", 0.5007, 0.8371, 0.0136], ["C", 0.4999, 0.3359, 0.0133], ["C", 0.6681, 0.6703, 0.0134], ["C", 0.8324, 0.0041, 0.0137], ["C", 0.6655, 0.1694, 0.0139], ["C", 0.8356, 0.5038, 0.0135], ["C", 0.0001, 0.8382, 0.0132], ["C", 0.9999, 0.3368, 0.0122], ["Si", 0.1668, 0.6674, 0.0552], ["Si", 0.3333, 0.0006, 0.0549], ["Si", 0.1664, 0.1673, 0.0551], ["Si", 0.3338, 0.5004, 0.0551], ["Si", 0.5003, 0.8342, 0.055], ["Si", 0.4999, 0.3337, 0.0549], ["Si", 0.6668, 0.6672, 0.0549], ["Si", 0.8331, 0.0008, 0.055], ["Si", 0.6664, 0.1669, 0.0551], ["Si", 0.8339, 0.5006, 0.055], ["Si", 1.0, 0.8343, 0.055], ["Si", 0.9997, 0.3338, 0.0545], ["C", 0.1667, 0.5, 0.0689], ["C", 0.3333, 0.8333, 0.0689], ["C", 0.1667, 1.0, 0.0689], ["C", 0.3333, 0.3333, 0.0689], ["C", 0.5, 0.6667, 0.0689], ["C", 0.5, 0.1667, 0.0689], ["C", 0.6667, 0.5, 0.0689], ["C", 0.8333, 0.8333, 0.0689], ["C", 0.6667, 1.0, 0.0689], ["C", 0.8333, 0.3333, 0.0689], ["C", 0.0, 0.6667, 0.0689], ["C", 0.0, 0.1667, 0.0689], ["Si", 0.1667, 0.5, 0.1104], ["Si", 0.3333, 0.8333, 0.1104], ["Si", 0.1667, 1.0, 0.1104], ["Si", 0.3333, 0.3333, 0.1104], ["Si", 0.5, 0.6667, 0.1104], ["Si", 0.5, 0.1667, 0.1104], ["Si", 0.6667, 0.5, 0.1104], ["Si", 0.8333, 0.8333, 0.1104], ["Si", 0.6667, 1.0, 0.1104], ["Si", 0.8333, 0.3333, 0.1104], ["Si", 0.0, 0.6667, 0.1104], ["Si", 0.0, 0.1667, 0.1104], ["C", 0.1667, 0.6667, 0.1242], ["C", 0.3333, 0.0, 0.1242], ["C", 0.1667, 0.1667, 0.1242], ["C", 0.3333, 0.5, 0.1242], ["C", 0.5, 0.8333, 0.1242], ["C", 0.5, 0.3333, 0.1242], ["C", 0.6667, 0.6667, 0.1242], ["C", 0.8333, 0.0, 0.1242], ["C", 0.6667, 0.1667, 0.1242], ["C", 0.8333, 0.5, 0.1242], ["C", 0.0, 0.8333, 0.1242], ["C", 0.0, 0.3333, 0.1242], ["Si", 0.1667, 0.6667, 0.1655], ["Si", 0.3333, 0.0, 0.1655], ["Si", 0.1667, 0.1667, 0.1655], ["Si", 0.3333, 0.5, 0.1655], ["Si", 0.5, 0.8333, 0.1655], ["Si", 0.5, 0.3333, 0.1655], ["Si", 0.6667, 0.6667, 0.1655], ["Si", 0.8333, 0.0, 0.1655], ["Si", 0.6667, 0.1667, 0.1655], ["Si", 0.8333, 0.5, 0.1655], ["Si", 0.0, 0.8333, 0.1655], ["Si", 0.0, 0.3333, 0.1655], ["C", 1.0, 0.5, 0.1792], ["C", 0.1667, 0.8333, 0.1792], ["C", 0.0, 0.0, 0.1792], ["C", 0.1667, 0.3333, 0.1792], ["C", 0.3333, 0.6667, 0.1792], ["C", 0.3333, 0.1667, 0.1792], ["C", 0.5, 0.5, 0.1792], ["C", 0.6667, 0.8333, 0.1792], ["C", 0.5, 1.0, 0.1792], ["C", 0.6667, 0.3333, 0.1792], ["C", 0.8333, 0.6667, 0.1792], ["C", 0.8333, 0.1667, 0.1792], ["Si", 1.0, 0.5, 0.2207], ["Si", 0.1667, 0.8333, 0.2207], ["Si", 0.0, 0.0, 0.2207], ["Si", 0.1667, 0.3333, 0.2207], ["Si", 0.3333, 0.6667, 0.2207], ["Si", 0.3333, 0.1667, 0.2207], ["Si", 0.5, 0.5, 0.2207], ["Si", 0.6667, 0.8333, 0.2207], ["Si", 0.5, 1.0, 0.2207], ["Si", 0.6667, 0.3333, 0.2207], ["Si", 0.8333, 0.6667, 0.2207], ["Si", 0.8333, 0.1667, 0.2207], ["C", 0.1667, 0.6667, 0.2345], ["C", 0.3333, 0.0, 0.2345], ["C", 0.1667, 0.1667, 0.2345], ["C", 0.3333, 0.5, 0.2345], ["C", 0.5, 0.8333, 0.2345], ["C", 0.5, 0.3333, 0.2345], ["C", 0.6667, 0.6667, 0.2345], ["C", 0.8333, 0.0, 0.2345], ["C", 0.6667, 0.1667, 0.2345], ["C", 0.8333, 0.5, 0.2345], ["C", 0.0, 0.8333, 0.2345], ["C", 0.0, 0.3333, 0.2345], ["H", 0.1667, 0.6667, 0.258], ["H", 0.3333, 0.0, 0.258], ["H", 0.1667, 0.1667, 0.258], ["H", 0.3333, 0.5, 0.258], ["H", 0.5, 0.8333, 0.258], ["H", 0.5, 0.3333, 0.258], ["H", 0.6667, 0.6667, 0.258], ["H", 0.8333, 0.0, 0.258], ["H", 0.6667, 0.1667, 0.258], ["H", 0.8333, 0.5, 0.258], ["H", 0.0, 0.8333, 0.258], ["H", 0.0, 0.3333, 0.258], ["Sc", 0.8387, 0.5001, 0.9389], ["Sc", 0.486, 0.605, 0.8393], ["O", 0.675, 0.3344, 0.6368], ["O", 0.2038, 0.0645, 0.7434], ["Sc", 0.8503, 0.241, 0.8854], ["O", 0.4875, 0.4912, 0.6355], ["O", 0.8508, 0.9573, 0.7469], ["O", 0.3512, 0.295, 0.7913], ["Sc", 0.7954, 0.998, 0.9373], ["Sc", 0.6695, 0.1552, 0.6646], ["Sc", 0.9487, 0.6155, 0.8739], ["O", 0.6727, 0.9587, 0.796], ["Sc", 0.0069, 0.9553, 0.7172], ["Al", 0.2769, 0.1139, 0.7782], ["Sc", 0.4857, 0.8228, 0.7044], ["O", 0.0203, 0.6796, 0.9145], ["O", 0.5175, 0.6623, 0.6921], ["O", 0.317, 0.3492, 0.9094], ["Sc", 0.006, 0.4414, 0.7078], ["O", 0.4385, 0.7597, 0.8489], ["O", 0.9073, 0.3154, 0.7433], ["O", 0.671, 0.8445, 0.9638], ["O", 0.1308, 0.738, 0.8488], ["O", 0.1325, 0.004, 0.9124], ["Sc", 0.5096, 0.3444, 0.6597], ["O", 0.7171, 0.1714, 0.8462], ["O", 0.1433, 0.0336, 0.8052], ["O", 0.5807, 0.627, 0.7998], ["O", 0.0296, 0.1771, 0.8453], ["O", 0.4967, 0.0095, 0.9639], ["O", 0.6755, 0.3427, 0.9644], ["O", 0.8963, 0.7714, 0.8642], ["Sc", 0.1603, 0.3713, 0.8837], ["O", 0.2025, 0.531, 0.6901], ["O", 0.6533, 0.6194, 0.7437], ["O", 0.4851, 0.3268, 0.8482], ["O", 0.8131, 0.1398, 0.6376], ["O", 0.5055, 0.5109, 0.9635], ["O", 0.0151, 0.5254, 0.9628], ["Sc", 0.3589, 0.184, 0.7131], ["O", 0.9839, 0.1081, 0.6955], ["Sc", 0.5597, 0.2151, 0.8271], ["Sc", 0.237, 0.2328, 0.8313], ["Sc", 0.2261, 0.9346, 0.8296], ["O", 0.1911, 0.8486, 0.6372], ["O", 0.6754, 0.0465, 0.9068], ["O", 0.288, 0.439, 0.8478], ["Sc", 0.5178, 0.964, 0.7742], ["O", 0.4893, 0.0157, 0.6368], ["O", 0.8365, 0.8566, 0.9125], ["Sc", 0.1807, 0.1792, 0.9383], ["Sc", 0.6186, 0.1673, 0.9366], ["O", 0.0032, 0.6149, 0.6934], ["O", 0.6619, 0.344, 0.7904], ["Sc", 0.2552, 0.6787, 0.871], ["O", 0.2462, 0.5626, 0.9083], ["O", 0.6798, 0.9959, 0.6912], ["O", 0.3902, 0.0419, 0.7933], ["Sc", 0.8225, 0.107, 0.7262], ["Sc", 0.7047, 0.3039, 0.7486], ["Al", 0.6656, 0.6414, 0.7046], ["Sc", 0.569, 0.956, 0.8686], ["O", 0.3195, 0.1679, 0.964], ["O", 0.3254, 0.1556, 0.6364], ["O", 0.7631, 0.9505, 0.8585], ["O", 0.7967, 0.3323, 0.9139], ["O", 0.3389, 0.8575, 0.6854], ["O", 0.8331, 0.6599, 0.6363], ["Sc", 0.3513, 0.5118, 0.9413], ["O", 0.6304, 0.0991, 0.7435], ["O", 0.3288, 0.8444, 0.9004], ["O", 0.1613, 0.8355, 0.9636], ["O", 0.8123, 0.3209, 0.6894], ["O", 0.66, 0.4929, 0.6866], ["O", 0.4808, 0.1573, 0.682], ["Sc", 0.3471, 0.5127, 0.6655], ["O", 0.0035, 0.5206, 0.6373], ["O", 0.3225, 0.6528, 0.6369], ["O", 0.4256, 0.0234, 0.8518], ["Sc", 0.8272, 0.0797, 0.8261], ["O", 0.9917, 0.008, 0.6365], ["Sc", 0.1488, 0.1623, 0.663], ["O", 0.5661, 0.612, 0.8787], ["Sc", 0.9948, 0.8389, 0.939], ["O", 0.8421, 0.6698, 0.9637], ["O", 0.9948, 0.0107, 0.9631], ["O", 0.8128, 0.1598, 0.9632], ["Sc", 0.2041, 0.7042, 0.9368], ["O", 0.7413, 0.5398, 0.8996], ["Sc", 0.8088, 0.94, 0.6638], ["Sc", 0.8398, 0.5214, 0.6643], ["O", 0.18, 0.336, 0.6375], ["O", 0.9964, 0.1779, 0.904], ["Sc", 0.1762, 0.6792, 0.6646], ["O", 0.499, 0.8032, 0.7491], ["O", 0.518, 0.3072, 0.7412], ["O", 0.0204, 0.4501, 0.872], ["O", 0.1826, 0.3446, 0.9634], ["Al", 0.7479, 0.7061, 0.8888], ["Sc", 0.5492, 0.4477, 0.7755], ["Sc", 0.9846, 0.9994, 0.8766], ["O", 0.3302, 0.6663, 0.9646], ["Al", 0.3306, 0.9971, 0.6614], ["O", 0.199, 0.0615, 0.8595], ["Sc", 0.3165, 0.0259, 0.8922], ["Sc", 0.5172, 0.3909, 0.8905], ["O", 0.3359, 0.3227, 0.6854], ["Sc", 0.6675, 0.7877, 0.7676], ["O", 0.4874, 0.1993, 0.9071], ["O", 0.1898, 0.0201, 0.686], ["O", 0.6629, 0.8263, 0.6356], ["O", 0.8283, 0.8054, 0.6949]]}, "structure_after_r2scan": {"lattice_angstrom": [[9.228, 5.328, 0.0], [-9.228, 5.328, 0.0], [0.0, 0.0, 45.63]], "sites_fractional": [["Si", 0.0003, 0.5011, 0.6014], ["Si", 0.1689, 0.8342, 0.601], ["Si", 0.9967, 0.9974, 0.6003], ["Si", 0.1678, 0.333, 0.6015], ["Si", 0.3323, 0.6641, 0.6009], ["Si", 0.3307, 0.1621, 0.5998], ["Si", 0.4992, 0.4991, 0.5997], ["Si", 0.6637, 0.8291, 0.6004], ["Si", 0.4975, 0.9995, 0.6008], ["Si", 0.6698, 0.3319, 0.5998], ["Si", 0.8324, 0.6647, 0.6013], ["Si", 0.8306, 0.1596, 0.6017], ["C", 0.1668, 0.6664, 0.5872], ["C", 0.3326, 0.9988, 0.5862], ["C", 0.1653, 0.1653, 0.5872], ["C", 0.3325, 0.4986, 0.5866], ["C", 0.4979, 0.8324, 0.5875], ["C", 0.5, 0.3306, 0.5874], ["C", 0.6659, 0.6643, 0.5866], ["C", 0.8314, 0.9966, 0.5865], ["C", 0.6667, 0.1642, 0.5871], ["C", 0.8338, 0.4988, 0.5867], ["C", 0.0005, 0.8323, 0.5877], ["C", 0.9988, 0.3312, 0.5888], ["Si", 0.1666, 0.6667, 0.5457], ["Si", 0.333, 0.9995, 0.5452], ["Si", 0.1662, 0.1664, 0.5456], ["Si", 0.3329, 0.4999, 0.5454], ["Si", 0.4994, 0.8331, 0.5458], ["Si", 0.5001, 0.3327, 0.5455], ["Si", 0.6666, 0.6663, 0.5455], ["Si", 0.8329, 0.9994, 0.5454], ["Si", 0.6669, 0.1661, 0.5456], ["Si", 0.8335, 0.4998, 0.5455], ["Si", 0.0001, 0.833, 0.5458], ["Si", 0.9996, 0.3328, 0.5463], ["C", 0.1667, 0.5, 0.5317], ["C", 0.3333, 0.8333, 0.5317], ["C", 0.1667, 1.0, 0.5317], ["C", 0.3333, 0.3333, 0.5317], ["C", 0.5, 0.6667, 0.5317], ["C", 0.5, 0.1667, 0.5317], ["C", 0.6667, 0.5, 0.5317], ["C", 0.8333, 0.8333, 0.5317], ["C", 0.6667, 1.0, 0.5317], ["C", 0.8333, 0.3333, 0.5317], ["C", 0.0, 0.6667, 0.5317], ["C", 0.0, 0.1667, 0.5317], ["Si", 0.1667, 0.5, 0.4902], ["Si", 0.3333, 0.8333, 0.4902], ["Si", 0.1667, 1.0, 0.4902], ["Si", 0.3333, 0.3333, 0.4902], ["Si", 0.5, 0.6667, 0.4902], ["Si", 0.5, 0.1667, 0.4902], ["Si", 0.6667, 0.5, 0.4902], ["Si", 0.8333, 0.8333, 0.4902], ["Si", 0.6667, 1.0, 0.4902], ["Si", 0.8333, 0.3333, 0.4902], ["Si", 0.0, 0.6667, 0.4902], ["Si", 0.0, 0.1667, 0.4902], ["C", 0.1667, 0.6667, 0.4764], ["C", 0.3333, 0.0, 0.4764], ["C", 0.1667, 0.1667, 0.4764], ["C", 0.3333, 0.5, 0.4764], ["C", 0.5, 0.8333, 0.4764], ["C", 0.5, 0.3333, 0.4764], ["C", 0.6667, 0.6667, 0.4764], ["C", 0.8333, 0.0, 0.4764], ["C", 0.6667, 0.1667, 0.4764], ["C", 0.8333, 0.5, 0.4764], ["C", 0.0, 0.8333, 0.4764], ["C", 0.0, 0.3333, 0.4764], ["Si", 0.1667, 0.6667, 0.435], ["Si", 0.3333, 0.0, 0.435], ["Si", 0.1667, 0.1667, 0.435], ["Si", 0.3333, 0.5, 0.435], ["Si", 0.5, 0.8333, 0.435], ["Si", 0.5, 0.3333, 0.435], ["Si", 0.6667, 0.6667, 0.435], ["Si", 0.8333, 0.0, 0.435], ["Si", 0.6667, 0.1667, 0.435], ["Si", 0.8333, 0.5, 0.435], ["Si", 0.0, 0.8333, 0.435], ["Si", 0.0, 0.3333, 0.435], ["C", 1.0, 0.5, 0.4214], ["C", 0.1667, 0.8333, 0.4214], ["C", 0.0, 0.0, 0.4214], ["C", 0.1667, 0.3333, 0.4214], ["C", 0.3333, 0.6667, 0.4214], ["C", 0.3333, 0.1667, 0.4214], ["C", 0.5, 0.5, 0.4214], ["C", 0.6667, 0.8333, 0.4214], ["C", 0.5, 1.0, 0.4214], ["C", 0.6667, 0.3333, 0.4214], ["C", 0.8333, 0.6667, 0.4214], ["C", 0.8333, 0.1667, 0.4214], ["Si", 1.0, 0.5, 0.3799], ["Si", 0.1667, 0.8333, 0.3799], ["Si", 0.0, 0.0, 0.3799], ["Si", 0.1667, 0.3333, 0.3799], ["Si", 0.3333, 0.6667, 0.3799], ["Si", 0.3333, 0.1667, 0.3799], ["Si", 0.5, 0.5, 0.3799], ["Si", 0.6667, 0.8333, 0.3799], ["Si", 0.5, 1.0, 0.3799], ["Si", 0.6667, 0.3333, 0.3799], ["Si", 0.8333, 0.6667, 0.3799], ["Si", 0.8333, 0.1667, 0.3799], ["C", 0.1667, 0.6667, 0.366], ["C", 0.3333, 0.0, 0.366], ["C", 0.1667, 0.1667, 0.366], ["C", 0.3333, 0.5, 0.366], ["C", 0.5, 0.8333, 0.366], ["C", 0.5, 0.3333, 0.366], ["C", 0.6667, 0.6667, 0.366], ["C", 0.8333, 0.0, 0.366], ["C", 0.6667, 0.1667, 0.366], ["C", 0.8333, 0.5, 0.366], ["C", 0.0, 0.8333, 0.366], ["C", 0.0, 0.3333, 0.366], ["H", 0.1667, 0.6667, 0.3426], ["H", 0.3333, 0.0, 0.3426], ["H", 0.1667, 0.1667, 0.3426], ["H", 0.3333, 0.5, 0.3426], ["H", 0.5, 0.8333, 0.3426], ["H", 0.5, 0.3333, 0.3426], ["H", 0.6667, 0.6667, 0.3426], ["H", 0.8333, 0.0, 0.3426], ["H", 0.6667, 0.1667, 0.3426], ["H", 0.8333, 0.5, 0.3426], ["H", 0.0, 0.8333, 0.3426], ["H", 0.0, 0.3333, 0.3426], ["Si", 0.0037, 0.5039, 0.9992], ["Si", 0.1682, 0.836, 0.0002], ["Si", 0.9983, 0.003, 0.0005], ["Si", 0.1686, 0.3354, 1.0], ["Si", 0.3353, 0.6684, 0.0012], ["Si", 0.3328, 0.1668, 0.9997], ["Si", 0.5035, 0.5015, 0.9996], ["Si", 0.6661, 0.8338, 0.9995], ["Si", 0.4985, 0.0005, 0.9995], ["Si", 0.6668, 0.3338, 0.0006], ["Si", 0.833, 0.6668, 0.0], ["Si", 0.8292, 0.1663, 0.999], ["C", 0.1682, 0.6691, 0.0138], ["C", 0.3329, 0.001, 0.0137], ["C", 0.166, 0.1679, 0.0136], ["C", 0.335, 0.5009, 0.0138], ["C", 0.5007, 0.8347, 0.0136], ["C", 0.5001, 0.3337, 0.0134], ["C", 0.6681, 0.668, 0.0135], ["C", 0.8325, 0.0016, 0.0136], ["C", 0.6656, 0.1672, 0.0139], ["C", 0.8352, 0.5012, 0.0134], ["C", 0.0, 0.8356, 0.0131], ["C", 0.9998, 0.3342, 0.0122], ["Si", 0.1669, 0.6671, 0.0552], ["Si", 0.3333, 0.0001, 0.055], ["Si", 0.1663, 0.1668, 0.0551], ["Si", 0.3337, 0.5, 0.0551], ["Si", 0.5002, 0.8337, 0.055], ["Si", 0.4999, 0.3332, 0.0549], ["Si", 0.6668, 0.6668, 0.0549], ["Si", 0.8331, 0.0003, 0.055], ["Si", 0.6664, 0.1665, 0.055], ["Si", 0.8337, 0.5001, 0.055], ["Si", 0.9999, 0.8338, 0.055], ["Si", 0.9997, 0.3333, 0.0545], ["C", 0.1667, 0.5, 0.0689], ["C", 0.3333, 0.8333, 0.0689], ["C", 0.1667, 1.0, 0.0689], ["C", 0.3333, 0.3333, 0.0689], ["C", 0.5, 0.6667, 0.0689], ["C", 0.5, 0.1667, 0.0689], ["C", 0.6667, 0.5, 0.0689], ["C", 0.8333, 0.8333, 0.0689], ["C", 0.6667, 1.0, 0.0689], ["C", 0.8333, 0.3333, 0.0689], ["C", 0.0, 0.6667, 0.0689], ["C", 0.0, 0.1667, 0.0689], ["Si", 0.1667, 0.5, 0.1104], ["Si", 0.3333, 0.8333, 0.1104], ["Si", 0.1667, 1.0, 0.1104], ["Si", 0.3333, 0.3333, 0.1104], ["Si", 0.5, 0.6667, 0.1104], ["Si", 0.5, 0.1667, 0.1104], ["Si", 0.6667, 0.5, 0.1104], ["Si", 0.8333, 0.8333, 0.1104], ["Si", 0.6667, 1.0, 0.1104], ["Si", 0.8333, 0.3333, 0.1104], ["Si", 0.0, 0.6667, 0.1104], ["Si", 0.0, 0.1667, 0.1104], ["C", 0.1667, 0.6667, 0.1242], ["C", 0.3333, 0.0, 0.1242], ["C", 0.1667, 0.1667, 0.1242], ["C", 0.3333, 0.5, 0.1242], ["C", 0.5, 0.8333, 0.1242], ["C", 0.5, 0.3333, 0.1242], ["C", 0.6667, 0.6667, 0.1242], ["C", 0.8333, 0.0, 0.1242], ["C", 0.6667, 0.1667, 0.1242], ["C", 0.8333, 0.5, 0.1242], ["C", 0.0, 0.8333, 0.1242], ["C", 0.0, 0.3333, 0.1242], ["Si", 0.1667, 0.6667, 0.1655], ["Si", 0.3333, 0.0, 0.1655], ["Si", 0.1667, 0.1667, 0.1655], ["Si", 0.3333, 0.5, 0.1655], ["Si", 0.5, 0.8333, 0.1655], ["Si", 0.5, 0.3333, 0.1655], ["Si", 0.6667, 0.6667, 0.1655], ["Si", 0.8333, 0.0, 0.1655], ["Si", 0.6667, 0.1667, 0.1655], ["Si", 0.8333, 0.5, 0.1655], ["Si", 0.0, 0.8333, 0.1655], ["Si", 0.0, 0.3333, 0.1655], ["C", 1.0, 0.5, 0.1792], ["C", 0.1667, 0.8333, 0.1792], ["C", 0.0, 0.0, 0.1792], ["C", 0.1667, 0.3333, 0.1792], ["C", 0.3333, 0.6667, 0.1792], ["C", 0.3333, 0.1667, 0.1792], ["C", 0.5, 0.5, 0.1792], ["C", 0.6667, 0.8333, 0.1792], ["C", 0.5, 1.0, 0.1792], ["C", 0.6667, 0.3333, 0.1792], ["C", 0.8333, 0.6667, 0.1792], ["C", 0.8333, 0.1667, 0.1792], ["Si", 1.0, 0.5, 0.2207], ["Si", 0.1667, 0.8333, 0.2207], ["Si", 0.0, 0.0, 0.2207], ["Si", 0.1667, 0.3333, 0.2207], ["Si", 0.3333, 0.6667, 0.2207], ["Si", 0.3333, 0.1667, 0.2207], ["Si", 0.5, 0.5, 0.2207], ["Si", 0.6667, 0.8333, 0.2207], ["Si", 0.5, 1.0, 0.2207], ["Si", 0.6667, 0.3333, 0.2207], ["Si", 0.8333, 0.6667, 0.2207], ["Si", 0.8333, 0.1667, 0.2207], ["C", 0.1667, 0.6667, 0.2345], ["C", 0.3333, 0.0, 0.2345], ["C", 0.1667, 0.1667, 0.2345], ["C", 0.3333, 0.5, 0.2345], ["C", 0.5, 0.8333, 0.2345], ["C", 0.5, 0.3333, 0.2345], ["C", 0.6667, 0.6667, 0.2345], ["C", 0.8333, 0.0, 0.2345], ["C", 0.6667, 0.1667, 0.2345], ["C", 0.8333, 0.5, 0.2345], ["C", 0.0, 0.8333, 0.2345], ["C", 0.0, 0.3333, 0.2345], ["H", 0.1667, 0.6667, 0.258], ["H", 0.3333, 0.0, 0.258], ["H", 0.1667, 0.1667, 0.258], ["H", 0.3333, 0.5, 0.258], ["H", 0.5, 0.8333, 0.258], ["H", 0.5, 0.3333, 0.258], ["H", 0.6667, 0.6667, 0.258], ["H", 0.8333, 0.0, 0.258], ["H", 0.6667, 0.1667, 0.258], ["H", 0.8333, 0.5, 0.258], ["H", 0.0, 0.8333, 0.258], ["H", 0.0, 0.3333, 0.258], ["Sc", 0.838, 0.4942, 0.9392], ["Sc", 0.4851, 0.5965, 0.8391], ["O", 0.6756, 0.3313, 0.6368], ["O", 0.205, 0.056, 0.7434], ["Sc", 0.852, 0.235, 0.8856], ["O", 0.4889, 0.4881, 0.6357], ["O", 0.8522, 0.9512, 0.7468], ["O", 0.3534, 0.284, 0.7917], ["Sc", 0.7972, 0.9916, 0.9378], ["Sc", 0.6703, 0.1507, 0.6641], ["Sc", 0.9465, 0.6056, 0.874], ["O", 0.6722, 0.9461, 0.7962], ["Sc", 0.0092, 0.9494, 0.7167], ["Al", 0.2807, 0.1039, 0.778], ["Sc", 0.4863, 0.8168, 0.7036], ["O", 0.0203, 0.6729, 0.9145], ["O", 0.5191, 0.6567, 0.692], ["O", 0.3182, 0.3435, 0.9097], ["Sc", 0.007, 0.4367, 0.707], ["O", 0.4364, 0.7493, 0.8497], ["O", 0.91, 0.3116, 0.7428], ["O", 0.6711, 0.8393, 0.9639], ["O", 0.13, 0.7301, 0.8494], ["O", 0.1339, 0.9981, 0.9124], ["Sc", 0.5099, 0.3402, 0.6594], ["O", 0.719, 0.1613, 0.8463], ["O", 0.1474, 0.0219, 0.8051], ["O", 0.5802, 0.6172, 0.7998], ["O", 0.0276, 0.1614, 0.8442], ["O", 0.496, 0.0044, 0.9641], ["O", 0.6759, 0.3374, 0.9644], ["O", 0.8968, 0.7635, 0.8641], ["Sc", 0.1639, 0.3655, 0.8842], ["O", 0.2052, 0.5299, 0.69], ["O", 0.6553, 0.6116, 0.7435], ["O", 0.4932, 0.3164, 0.8489], ["O", 0.814, 0.1368, 0.6375], ["O", 0.5056, 0.5062, 0.9639], ["O", 0.0144, 0.5209, 0.963], ["Sc", 0.3583, 0.1783, 0.7128], ["O", 0.9857, 0.1032, 0.6955], ["Sc", 0.5619, 0.2047, 0.8266], ["Sc", 0.2343, 0.2197, 0.8308], ["Sc", 0.2291, 0.9252, 0.8298], ["O", 0.1917, 0.8463, 0.6372], ["O", 0.6774, 0.0407, 0.907], ["O", 0.2901, 0.4248, 0.848], ["Sc", 0.5199, 0.9537, 0.7738], ["O", 0.4896, 0.0131, 0.6367], ["O", 0.8376, 0.8494, 0.9124], ["Sc", 0.1825, 0.1738, 0.9388], ["Sc", 0.6202, 0.1605, 0.9371], ["O", 0.0037, 0.6107, 0.6935], ["O", 0.6663, 0.3393, 0.7904], ["Sc", 0.2541, 0.6726, 0.872], ["O", 0.2455, 0.5556, 0.9088], ["O", 0.6809, 0.9909, 0.6913], ["O", 0.3951, 0.0338, 0.7935], ["Sc", 0.8265, 0.1019, 0.7257], ["Sc", 0.7078, 0.2981, 0.7482], ["Al", 0.6668, 0.6353, 0.7043], ["Sc", 0.5709, 0.9477, 0.8689], ["O", 0.3205, 0.1632, 0.9642], ["O", 0.326, 0.1525, 0.6365], ["O", 0.7602, 0.9372, 0.8588], ["O", 0.7981, 0.3275, 0.9138], ["O", 0.34, 0.8548, 0.6852], ["O", 0.8327, 0.6583, 0.6365], ["Sc", 0.3527, 0.5067, 0.9417], ["O", 0.6365, 0.0937, 0.7445], ["O", 0.3282, 0.8371, 0.9014], ["O", 0.1617, 0.8311, 0.9637], ["O", 0.8129, 0.3163, 0.6891], ["O", 0.6604, 0.486, 0.6868], ["O", 0.4814, 0.153, 0.682], ["Sc", 0.3475, 0.5092, 0.6649], ["O", 0.0038, 0.518, 0.6373], ["O", 0.3232, 0.6504, 0.6369], ["O", 0.4269, 0.0141, 0.8522], ["Sc", 0.8249, 0.0659, 0.8261], ["O", 0.9919, 0.0045, 0.6366], ["Sc", 0.1501, 0.1588, 0.6625], ["O", 0.5659, 0.603, 0.8785], ["Sc", 0.9956, 0.8336, 0.9393], ["O", 0.8419, 0.6656, 0.9637], ["O", 0.9952, 0.0065, 0.963], ["O", 0.8122, 0.1544, 0.9631], ["Sc", 0.2021, 0.6968, 0.9376], ["O", 0.7419, 0.533, 0.8995], ["Sc", 0.8093, 0.9342, 0.6634], ["Sc", 0.8404, 0.5189, 0.6638], ["O", 0.1807, 0.3331, 0.6376], ["O", 0.9985, 0.1715, 0.9034], ["Sc", 0.1764, 0.6767, 0.6641], ["O", 0.5014, 0.7953, 0.7484], ["O", 0.5175, 0.2964, 0.7415], ["O", 0.0229, 0.4436, 0.8721], ["O", 0.1828, 0.3396, 0.9634], ["Al", 0.7476, 0.6992, 0.8885], ["Sc", 0.5499, 0.438, 0.7753], ["Sc", 0.9861, 0.9897, 0.8764], ["O", 0.3303, 0.6609, 0.9648], ["Al", 0.332, 0.9942, 0.6609], ["O", 0.2019, 0.0541, 0.8595], ["Sc", 0.3184, 0.0192, 0.8925], ["Sc", 0.5185, 0.3829, 0.8905], ["O", 0.3364, 0.3189, 0.6855], ["Sc", 0.6689, 0.7787, 0.7672], ["O", 0.4884, 0.1924, 0.9076], ["O", 0.1906, 0.0158, 0.6858], ["O", 0.6618, 0.8236, 0.6357], ["O", 0.8293, 0.7998, 0.6949]]}, "definitions": "The barrier for holes is the channel's valence edge less the insulator's, and that for electrons is the insulator's conduction edge less the channel's. By our own rule, the glass's valence edge passes over one filled level for every 20 anions, which in oxides usually puts it 0.2 to 0.7 eV under the highest, and with nitrogen can put it further. Its conduction edge passes over up to as many empty levels that are spread over fewer than ten atoms.", "run_times": ["r²SCAN and HSE06 on the channel's crystal (8 atoms): 8 s on 16 vCPUs (Intel Xeon).", "melt, quench and vibrations of the glass with PET-MAD, 6 runs (105 atoms): 1,690 to 1,758 s each on 4 vCPUs (AMD EPYC).", "r²SCAN relaxation of the glass in the DFT code, 6 runs (105 atoms): 90 to 302 s each on 16 vCPUs (AMD EPYC, Intel Xeon).", "levels of the glass in the DFT code, once with HSE06 and twice with dielectric-dependent PBE0, 6 runs (105 atoms): 228 to 776 s each on 16 vCPUs (AMD EPYC, Intel Xeon).", "melt and quench of the insulator on the channel with PET-MAD, 10 runs (280 atoms): 780 to 4,178 s each on 16 vCPUs (AMD EPYC).", "r²SCAN relaxation of the stack in the DFT code, 10 runs (376 atoms): 167 to 543 s each on 16 vCPUs (AMD EPYC, Intel Xeon)."]}